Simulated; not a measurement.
{"formula": "VHO", "space_group": "F-43m", "property": "refractive index and optical absorption", "method": {"name": "r²SCAN by independent particles, moved to HSE06's gap, without excitons, local fields, phonons or spin–orbit coupling", "program": "dft", "known_error": "We have no test on magnets, and in our tests on 54 other crystals with direct gaps over 1.2 eV, it missed the refractive index measured below the gap by 3% on average."}, "notes": ["The onsets share the error of HSE06's gap. In our tests on seven magnetic oxides of Ti or V, HSE06's gap was 0.9 to 2.2 eV wider than the measured one.", "The remaining notes are on the crystal's structure and ground state.", "r²SCAN can choose the wrong magnetic order, or give one to a crystal that really has none."], "caution": "Some of these results are doubtful; see the notes after them.", "values": {"refractive_index_at_long_wavelengths": 2.62, "electronic_permittivity": 6.89, "refractive_index_at_589_nm": 2.77, "abbe_number": 14, "onset_of_direct_absorption_at_1_per_μm_eV": 3.79, "onset_above_band_gap_eV": 0.54, "onset_of_direct_absorption_at_10_per_μm_eV": 3.83, "direct_absorption_at_589_nm_per_μm": 0, "efficiency_of_an_ideal_solar_cell_0.5_μm_thick_by_direct_absorption_percent": 0.2}, "structure": {"cell": {"a": 4.623}, "sites": [["V", "4a", 0, 0, 0], ["O", "4c", 0.25, 0.25, 0.25], ["H", "4d", 0.75, 0.75, 0.75]], "relaxed_in": "r²SCAN", "starting_structure": "a calculated one from the Alexandria database"}, "ground_state": {"method": "r²SCAN", "program": "dft", "energy_above_hull_meV_per_atom": 57, "magnetic_order": "ferromagnetic"}, "notes_on_the_results": {"notes": ["Every transition is moved up by 1.97 eV, which makes the least direct gap 3.79 eV, as in HSE06. The band gap in HSE06 is 3.24 eV, and without a phonon or the flip of a spin nothing is absorbed between the two.", "The transition across r²SCAN's least direct gap, at X, is weak: its Kane energy 2|p|²/m is 0.98 eV, as a mean over polarisations. That is summed over the 2 transitions within about 0.03 eV of the lowest. No transition at that point up to 3.0 eV higher has a mean Kane energy of 1 eV. But absorption is strong just above that gap, so the transition across the least direct gap doesn't describe the edge.", "Up to 11 eV, the mean ε₂, smoothed by 0.1 eV, has peaks of 11 at 4.4 eV, 9.2 at 6.2 eV and 7.5 at 9.5 eV.", "The shift exceeds the gap that it corrects, so the strength of the absorption near the edge is uncertain. Where that absorption is strong, the index is uncertain too, even at long wavelengths. In a magnet one shift for all transitions is crude, and those within an ion's own shell, which colour many such crystals, are missing.", "The remaining notes are on the crystal's structure and ground state.", "Without a U, the gap in r²SCAN of a compound with moments on an open d shell can be several times too narrow."]}, "run_times": {"this_property": ["HSE06 single point with band energies (3 atoms, 7×7×7 k-mesh, bands at 4 k-points, spin-polarised): 10 s on 16 vCPUs (Intel Xeon).", "r²SCAN single point with independent-particle optics (3 atoms, 12×12×12 k-mesh, 24 bands, k·p interpolation between the k-points, spin-polarised): 23 s on 4 vCPUs (Intel Xeon).", "r²SCAN single point with independent-particle optics (3 atoms, 12×12×12 k-mesh, 1 k-point for the optics, 10 empty bands, spin-polarised): 12 s on 4 vCPUs (Intel Xeon).", "Together these used 5.0 vCPU-minutes."]}}